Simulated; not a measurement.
{"formula": "MgHg2Se3", "space_group": "Imm2", "property": "point defect", "of": {"defect": "Ni on Mg's site"}, "method": {"name": "HSE06 supercell at one k-point, with the atoms held where r²SCAN+rVV10 left them after a search in PBEsol, and corrected for its size", "program": "VASP 6.6.1, with our DFT code for the band gap and the permittivities, and pydefect 0.10.1 for the correction", "known_error": "Twelve levels of V to Ni in five semiconductors, none an oxide or halide, lay 0.2 eV too near the valence band on average and up to 0.75."}, "notes": ["Where Ni has a partly filled d or f shell, its levels are less sure, since its structures and spins come from semilocal functionals, and a hybrid too can misplace such a shell.", "An electron that might trap itself beside it wasn't sought. Only the nearest neighbours are listed, so longer bonds may be left out."], "caution": "Some of these results are doubtful; see the notes after them.", "structure": {"cell": {"a": 4.314, "b": 12.865, "c": 6.041}, "sites": [["Mg", "2a", 0, 0, 0], ["Hg", "4d", 0, 0.3343, 0.0058], ["Se", "2b", 0, 0.5, 0.2712], ["Se", "4d", 0, 0.1619, 0.2479]], "relaxed_in": "r²SCAN+rVV10", "starting_structure": "a calculated one from the Alexandria database"}, "values": {"host_band_gap_eV": 0.97, "stable_charges": [0], "transition_levels": []}, "ground_state": {"method": "r²SCAN+rVV10", "program": "our DFT code", "energy_above_hull_meV_per_atom": 36, "magnetic_order": "none"}, "notes_on_the_results": {"notes": ["Charges from +4 to −2 were calculated, in a supercell of 48 atoms whose images lie 10.5 Å apart. There, at one mean-value k-point, away from Γ, VASP relaxed 34 defect structures with PBEsol, and then, with r²SCAN+rVV10, the best at each charge that the defect held. A relaxation stops, often at its first step in the second functional, once it is predicted to gain under 4 meV more in the first or 8 meV in the second, and that gain is counted. One that runs out of steps may have up to 50 meV left. The size correction (after Kumagai and Oba) uses a static permittivity of 14.3 to 16.9 by axis, from our DFT code's perturbation theory with r²SCAN. That functional gives this crystal a direct gap of only 0.53 eV, so the permittivity is a rough one, from a coarse k-mesh that avoids the points of high symmetry.", "VASP then ran HSE06 on four of the defect's structures and on the perfect cell, with the atoms held. Those are the states that were stable in r²SCAN or might become so, with any other spin that lay lowest in PBEsol but that neither of the two could hold, and the hybrid hasn't tested any other charge. The valence-band top is the perfect cell's highest level, moved by r²SCAN's step from its k-point to the true top, and the gap of 1.0 eV is HSE06's by our DFT code. These values leave out spin–orbit coupling, which narrows the ground state's gap by 0.08 eV.", "The defect is neutral at every Fermi level, with no level found in the gap. No positive state was found to be stable in the gap (though the crossing (+1/0) lies only 0.25 eV inside the valence band). No negative state was found to be stable in the gap.", "Counting from the valence-band top, the study from r²SCAN+rVV10's energies, in the same gap, has (+1/0) at 0.15 eV.", "At a charge of 0, with two unpaired electrons and 85% of the atoms' spin on one Ni, it has 4 Se at 2.39 Å, where Mg had 4 Se at 2.56 Å.", "In HSE06 some of the charge is in a band at a charge of +2, so that state is left out.", "The remaining notes are on the crystal's structure and ground state.", "In r²SCAN+rVV10, a gap as narrow as this crystal's is often half the real one, or less."]}, "run_times": {"this_property": ["Our DFT code, r²SCAN single point, 2 runs (6 atoms): 7 s (72 k-points) and 12 s (240 k-points) on 4 vCPUs (Intel Xeon 6975P-C).", "Our DFT code, r²SCAN single point with band energies, 2 runs (6 atoms, 135 k-points): 13 s (bands at 4 k-points) and 34 s (bands at 136 k-points) on 4 vCPUs.", "Our DFT code, HSE06 single point (6 atoms, 135 k-points): 59 s on 16 vCPUs (AMD EPYC).", "Our DFT code, r²SCAN single point with band energies (6 atoms, 135 k-points, bands at 4 k-points): 7 s on 4 vCPUs (AMD EPYC).", "Our DFT code, r²SCAN DFPT permittivity and Born charges with their ground state (6 atoms, 48 k-points): 3.3 min on 4 vCPUs (Intel Xeon 6975P-C).", "Our DFT code, r²SCAN DFPT Γ-point phonons with their ground state (6 atoms, 48 k-points): 7.2 min on 4 vCPUs (AMD EPYC).", "pydefect, finite-size charge corrections, 39 runs: 2 to 3 s each on 4 vCPUs, summing to 82 s.", "Its runs, timed or not, include those on the perfect crystal, and the semilocal search for the defect's structures."]}}